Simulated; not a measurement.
{"formula": "CuBr", "space_group": "F-43m", "property": "phonon spectrum", "method": {"name": "harmonic phonons by finite displacements in r²SCAN", "program": "The DFT code for the forces and phonopy 4.13 for the interpolation, with our own scripts for the force constants and sums", "known_error": "In our tests of r²SCAN on insulators without moments, the highest optical frequency at Γ, without any longitudinal shift, was typically 1.3% from the measured one (91 crystals) and the entropy at 298 K 1.2% (62), with nine in ten within about 6 and 4%, but one soft polar mode was 30% too low."}, "notes": ["The force constants are from frozen waves at 8 distinct wavevectors, on a superlattice that is at least 15 Å across.", "The LO–TO splitting is from Born charges and ε∞ found by perturbation theory with r²SCAN.", "The optical frequencies at Γ are without the shift of the longitudinal modes.", "The sums over the modes are given whether or not the crystal survives to each temperature, and leave out anharmonicity and thermal expansion.", "An instability between the calculated wavevectors could be missed, as could a weak one to a uniform strain.", "The Debye temperature is that of a Debye spectrum with the same mean frequency, and can lie far from the usual one, which rests on the sound waves.", "The dispersion's lines are in the reciprocal axes of the conventional cell, and run from Γ up to the wave that doubles the primitive cell. A point with * is interpolated, which is least sure for the lowest branches, and can make a real mode imaginary. At ζ = 0 the longitudinal modes have their shift for that direction.", "The remaining notes are on the crystal's structure and ground state.", "Another structure of this formula, one from Alexandria in space group I4/m, lies 42 meV per atom below the crystal.", "A real form can lie above another if it is made at high pressure or temperature. DFT can also misrank two forms, as r²SCAN puts rutile above anatase, and hcp Co above bcc.", "r²SCAN binds monovalent Cu in halides too weakly against divalent Cu and the metal, by 0.3 to 0.5 eV for each Cu atom in our tests against measurement. So it makes the real CuCl, CuBr and CuI unstable, and halides with less Cu too stable.", "r²SCAN puts Cu's and Ag's filled d levels too high, so such a compound's gap is typically 1 to 2 eV too narrow, and can close."], "structure": {"cell": {"a": 5.655}, "sites": [["Cu", "4a", 0, 0, 0], ["Br", "4c", 0.25, 0.25, 0.25]], "relaxed_in": "r²SCAN", "starting_structure": "a measured one from the Crystallography Open Database"}, "values": {"has_imaginary_modes": false, "highest_frequency_cm-1": 173, "optical_frequencies_at_gamma_cm-1": [132, 132, 132], "highest_longitudinal_frequency_at_gamma_cm-1": 158, "frequencies_at_zone_boundary_cm-1": {"L": [32, 32, 107, 147, 147, 173], "X": [39, 39, 122, 161, 163, 163]}, "dispersion_cm-1": {"(ζ, 0, 0)": {"ζ = 0": [0, 0, 0, 132, 132, 158], "ζ = 1/4*": [22, 22, 48, 137, 137, 159], "ζ = 1/2": [36, 36, 87, 149, 149, 161], "ζ = 3/4*": [40, 40, 112, 159, 159, 162], "ζ = 1": [39, 39, 122, 161, 163, 163]}, "(ζ, ζ, 0)": {"ζ = 0": [0, 0, 0, 132, 132, 158], "ζ = 1/4*": [20, 36, 66, 137, 143, 160], "ζ = 1/2": [34, 49, 104, 148, 156, 168], "ζ = 3/4*": [38, 48, 120, 156, 158, 171], "ζ = 1": [39, 39, 122, 161, 163, 163]}, "(ζ, ζ, ζ)": {"ζ = 0": [0, 0, 0, 132, 132, 158], "ζ = 1/8*": [15, 15, 48, 135, 135, 159], "ζ = 1/4": [26, 26, 82, 140, 140, 164], "ζ = 3/8*": [31, 31, 100, 145, 145, 171], "ζ = 1/2": [32, 32, 107, 147, 147, 173]}}, "density_of_states": {"bin_width_cm-1": 10, "percent_of_modes": [0, 1, 2, 14, 17, 0, 0, 1, 1, 2, 5, 6, 1, 2, 10, 20, 13, 5]}, "mean_frequency_cm-1": 109, "mean_frequency_by_element_cm-1": {"Cu": 93, "Br": 125}, "debye_temperature_of_the_mean_frequency_K": 209, "widest_gap_cm-1": 10, "branch_groups": [{"branches": 3, "range_cm-1": [0, 122], "kinetic_energy_percent": {"Cu": 69, "Br": 31}}, {"branches": 3, "range_cm-1": [132, 173], "kinetic_energy_percent": {"Br": 69, "Cu": 31}}], "zero_point_energy_meV_per_atom": 20.2, "vibrational_free_energy_meV_per_atom": {"50 K": 18, "100 K": 10, "200 K": -20, "298 K": -62, "600 K": -235, "1000 K": -524}, "vibrational_entropy_J_per_K_mol_atoms": {"50 K": 9.6, "100 K": 21.0, "200 K": 36.2, "298 K": 45.7, "600 K": 62.9, "1000 K": 75.6}, "isochoric_heat_capacity_J_per_K_mol_atoms": {"50 K": 12.4, "100 K": 19.8, "200 K": 23.4, "298 K": 24.2, "600 K": 24.8, "1000 K": 24.9}, "isochoric_specific_heat_at_298_K_J_per_g_K": 0.338, "mean_on_site_force_constant_N_per_m": {"Cu": 42, "Br": 86}, "rms_displacement_along_one_axis_at_298_K_Å": {"Cu": 0.199, "Br": 0.151}, "rms_displacement_along_one_axis_at_0_K_Å": {"Cu": 0.064, "Br": 0.05}}, "measured": ["The measured heat capacity is 27.4 J/(K·mol of atoms), at 300 K (quoted by Nath et al., arXiv:1603.06924, 2016).", "The measured standard entropy is 48.05 J/(K·mol of atoms), at 298 K (quoted by the CRC Handbook of Chemistry and Physics, 2000).", "The measured highest Raman-active phonon that isn't an LO mode is 138 cm⁻¹, at 80 K, by Raman scattering, on a single crystal (Vardeny and Brafman, Physical Review B, 1980).", "A measured heat capacity is at constant pressure, and so tends to lie above one at constant volume. It also includes any share of the spins and of the conduction electrons.", "A measured entropy includes any share of the spins and of the conduction electrons, and what expansion adds, which a value at a fixed volume leaves out.", "A measured frequency includes anharmonicity, which a harmonic one leaves out, and a mode that the measurement doesn't see can lie higher.", "Measured: Debye temperature 207 K (300 K).", "Measured: Debye temperature 163 K (from elastic constants, from the elastic constants measured by Hanson et al.).", "Measured: heat capacity 54.72 J/(mol K), or 27.36 J/(K·mol of atoms) (298 K).", "Measured: heat capacity 54.74 J/(mol K) (298.15 K).", "Measured: heat capacity 54.8 J/(mol K) (300 K).", "Measured: highest zone-centre phonon 135 cm⁻¹ (77 K, inelastic neutron scattering).", "Measured: standard entropy 96.11 J/(mol K), or 48.05 J/(K·mol of atoms) (298 K).", "Measured: standard entropy 96.11 J/(mol K) (298 K).", "Measured: zone-centre LO phonon 169 cm⁻¹.", "Measured: zone-centre LO phonon 20.7 meV (zincblende, 4 K)."], "ground_state": {"method": "r²SCAN", "program": "dft", "energy_above_hull_meV_per_atom": 48, "magnetic_order": "none"}, "notes_on_the_results": {"notes": ["The zone's boundary is listed only where a wave doubles the cell. The softest mode there has 58% of its kinetic energy on Cu and 42% on Br, and moves the atoms mostly across the wavevector. Cu moves furthest."]}, "run_times": {"this_property": ["r²SCAN single point, 6 runs: from 5 s (2 atoms, 12×12×12 k-mesh) to 35 s (4 atoms, 864 k-points) on 4 vCPUs (AMD EPYC), summing to 2.3 min.", "r²SCAN single point, 10 runs (8 atoms, 432 k-points): 15 to 20 s each on 16 vCPUs (AMD EPYC), summing to 2.7 min.", "r²SCAN DFPT permittivity and Born charges with their ground state (2 atoms, 8×8×8 k-mesh, 11×11×11 k-mesh for the density and further k-points of its own for the field's response): 14 s on 4 vCPUs (Intel Xeon 6975P-C).", "phonopy, phonon spectrum and thermal properties from given force constants (2 atoms): 1 s on 4 vCPUs (AMD EPYC).", "phonopy, phonon density of states from given force constants (2 atoms): 2 s on 4 vCPUs (AMD EPYC).", "phonopy, phonon dispersion from given force constants (2 atoms): 2 s on 4 vCPUs (AMD EPYC).", "Together these used 54 vCPU-minutes."]}}